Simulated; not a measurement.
{"formula": "CsRbSe", "space_group": "Pnma", "property": "refractive index and optical absorption", "method": {"name": "r²SCAN+rVV10 by independent particles, moved to HSE06's gap, without excitons, local fields, phonons or spin–orbit coupling", "program": "dft", "known_error": "In our tests on 54 crystals with direct gaps over 1.2 eV, it missed the refractive index measured below the gap by 3% on average, while Abbe numbers were about a quarter too high, and absorption near the edge was often only half the measured."}, "notes": ["The onsets share the error of HSE06's gap. In our tests on 150 semiconductors to which it gave 1 to 4 eV, HSE06 missed the measured gap by 0.3 eV on average, and was up to about 1 eV too narrow in ionic ones.", "The remaining notes are on the crystal's structure and ground state.", "The gap in r²SCAN+rVV10 is typically 20 to 30% too narrow, by our tests."], "caution": "Some of these results are doubtful; see the notes after them.", "values": {"refractive_index_at_long_wavelengths": 1.95, "electronic_permittivity": 3.81, "refractive_index_at_589_nm": 2.05, "refractive_index_at_589_nm_by_polarisation": {"along a": 2.06, "along b": 2.04, "along c": 2.06}, "birefringence_at_long_wavelengths": 0.02, "birefringence_at_589_nm": 0.027, "abbe_number": 12, "onset_of_direct_absorption_at_1_per_μm_eV": 3.2, "onset_above_band_gap_eV": 0.25, "onset_of_direct_absorption_at_10_per_μm_eV": 3.91, "direct_absorption_at_589_nm_per_μm": 0, "efficiency_of_an_ideal_solar_cell_0.5_μm_thick_by_direct_absorption_percent": 2.7}, "structure": {"cell": {"a": 8.696, "b": 5.418, "c": 10.205}, "sites": [["Cs", "4c", 0.0222, 0.25, 0.1843], ["Rb", "4c", 0.1525, 0.25, 0.5762], ["Se", "4c", 0.261, 0.25, 0.8933]], "relaxed_in": "r²SCAN+rVV10", "starting_structure": "a calculated one from the Alexandria database"}, "ground_state": {"method": "r²SCAN+rVV10", "program": "dft", "energy_above_hull_meV_per_atom": 0, "magnetic_order": "none"}, "notes_on_the_results": {"notes": ["Every transition is moved up by 0.41 eV, which makes the least direct gap 2.95 eV, as in HSE06. That is also its band gap.", "The transition across r²SCAN+rVV10's least direct gap, at Γ, is forbidden or nearly so: its Kane energy 2|p|²/m is under 0.01 eV. The first transition at that point whose mean Kane energy is 1 eV or more lies 0.16 eV higher.", "Some polarisation reaches 1 per μm at 3.12 eV, and at 3.26 eV all of them do, a spread of 0.14 eV. By axis, it is first reached at 3.12 eV along a, 3.23 eV along b and 3.26 eV along c.", "Up to 10 eV, the mean ε₂, smoothed by 0.1 eV, has a peak of 6.4 at 5.1 eV.", "Sunlight (AM1.5G) offers 2.1 mA/cm² above the band gap of 2.95 eV, of which a film 500 nm thick on a mirror, with no reflection at its front, absorbs 1.1. With only the radiative loss of a perfect absorber with that gap, a film's efficiency would be 2.7%.", "Spin–orbit coupling, which is left out, narrows the band gap by 0.05 eV, and may move the onsets by as much."]}, "run_times": {"this_property": ["HSE06 single point with band energies (12 atoms, 45 k-points, bands at 7 k-points): 24 s on 32 vCPUs (AMD EPYC).", "r²SCAN+rVV10 single point with independent-particle optics (12 atoms, 54 k-points, 149 bands, k·p interpolation between the k-points): 80 s on 4 vCPUs (AMD EPYC).", "r²SCAN+rVV10 single point with independent-particle optics (12 atoms, 54 k-points, 1 k-point for the optics, 32 empty bands): 42 s on 4 vCPUs (AMD EPYC).", "Together these used 21 vCPU-minutes."]}}